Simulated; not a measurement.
{"formula": "C11H5N3O4", "space_group": "P-1", "property": "refractive index and optical absorption", "method": {"name": "r²SCAN+rVV10 by independent particles, moved to HSE06's gap, without excitons, local fields, phonons or spin–orbit coupling", "program": "dft", "known_error": "In our tests on three crystals of molecules or rare-gas atoms the refractive index was 6 to 9% too high, partly because their relaxed cells are denser than the measured ones."}, "notes": ["Local fields, which are strong in a molecule or a molecular ion, would lower the index most along its bonds, and can halve the birefringence, though they hardly changed a carbonate's.", "The onsets rest on HSE06's gap, which is too narrow in such crystals, and leave out excitons, which lower a real edge and so take back much of that error, or reverse it. In our two tests, that gap lay 0.3 and 0.4 eV above the measured edge of absorption.", "Coordinates of k are in the reciprocal axes of the conventional cell."], "caution": "The crystal's structure or ground state is in some doubt; see the notes after the results.", "values": {"refractive_index_at_long_wavelengths": 1.97, "electronic_permittivity": 3.88, "refractive_index_at_589_nm": 2.24, "refractive_index_at_589_nm_by_polarisation": {"at 33° from b": 1.56, "at 28° from a": 2.27, "at 42° from c": 2.73}, "birefringence_at_long_wavelengths": 0.746, "birefringence_at_589_nm": 1.177, "abbe_number": null, "onset_of_direct_absorption_at_1_per_μm_eV": 2.41, "onset_above_band_gap_eV": 0.04, "onset_of_direct_absorption_at_10_per_μm_eV": 2.5, "direct_absorption_at_589_nm_per_μm": 0, "efficiency_of_an_ideal_solar_cell_0.5_μm_thick_by_direct_absorption_percent": 12.7}, "structure": {"cell": {"a": 7.028, "b": 8.338, "c": 9.265, "alpha": 85.69, "beta": 67.25, "gamma": 80.73}, "sites": [["C", "2i", 0.0522, 0.0971, 0.1475], ["C", "2i", 0.0525, 0.2198, 0.0291], ["C", "2i", 0.0614, 0.4245, 0.7748], ["C", "2i", 0.0841, 0.0613, 0.6173], ["C", "2i", 0.1045, 0.9214, 0.7108], ["C", "2i", 0.1274, 0.6074, 0.1095], ["C", "2i", 0.1366, 0.7082, 0.9836], ["C", "2i", 0.1961, 0.4538, 0.2962], ["C", "2i", 0.2405, 0.2565, 0.9103], ["C", "2i", 0.2498, 0.3571, 0.7812], ["C", "2i", 0.2874, 0.8073, 0.6439], ["H", "2i", 0.1881, 0.0051, 0.1222], ["H", "2i", 0.2244, 0.5206, 0.3811], ["H", "2i", 0.2569, 0.3255, 0.2936], ["H", "2i", 0.285, 0.7374, 0.9017], ["H", "2i", 0.3969, 0.3807, 0.6925], ["O", "2i", 0.0255, 0.5272, 0.6669], ["O", "2i", 0.2871, 0.5252, 0.1424], ["O", "2i", 0.4066, 0.8265, 0.2019], ["O", "2i", 0.4451, 0.1627, 0.0513], ["N", "2i", 0.0665, 0.1763, 0.5429], ["N", "2i", 0.4353, 0.7137, 0.5886], ["N", "2i", 0.4392, 0.1928, 0.9204]], "relaxed_in": "r²SCAN+rVV10", "starting_structure": "a measured one from the Crystallography Open Database"}, "ground_state": {"method": "r²SCAN+rVV10", "program": "dft", "energy_above_hull_meV_per_atom": 509, "magnetic_order": "none"}, "notes_on_the_results": {"notes": ["Every transition is moved up by 0.73 eV, which makes the least direct gap 2.40 eV, as in HSE06. The band gap in HSE06 is 2.37 eV, and without phonons nothing is absorbed between the two.", "The transition across r²SCAN+rVV10's least direct gap, at the zone-boundary point k = (0, 0.5, 0.5), is forbidden or nearly so: its Kane energy 2|p|²/m is under 0.01 eV. The first transition at that point whose mean Kane energy is 1 eV or more lies 1.06 eV higher.", "Some polarisation reaches 1 per μm at 2.40 eV, and at 3.38 eV all of them do, a spread of 0.98 eV. The first polarisation lies at 52° from c and the last at 47° from b, 62° apart. In between, the strongest absorption falls back to 0.00 per μm, at 3.10 eV.", "Up to 9 eV, the mean ε₂, smoothed by 0.1 eV, has 7 peaks, of which the lowest in energy and the most prominent are 5.1 at 2.7 eV, 6.5 at 3.5 eV, 2.7 at 6.0 eV and 2.5 at 8.3 eV.", "The mean index rises by 0.4920 from 656 to 486 nm, for an Abbe number of 2.5, which doesn't count, since the crystal absorbs at or near those wavelengths.", "Sunlight (AM1.5G) offers 7.9 mA/cm² above the band gap of 2.37 eV, of which a film 500 nm thick on a mirror, with no reflection at its front, absorbs 6.7. With only the radiative loss of a perfect absorber with that gap, a film's efficiency would be 12.7%.", "The remaining notes are on the crystal's structure and ground state.", "Its volume ends 6% smaller and its cell's b ends 6% shorter than in the measured structure from which it began. The calculation leaves out thermal and zero-point expansion.", "In our tests on crystals of molecules, so narrow a gap in r²SCAN+rVV10 was typically 25 to 40% narrower than HSE06's, which may itself be too narrow."]}, "run_times": {"this_property": ["HSE06 single point with band energies (46 atoms, 24 k-points, bands at 5 k-points): 33 s on 32 vCPUs (Intel Xeon).", "r²SCAN+rVV10 single point with independent-particle optics (46 atoms, 36 k-points, 204 bands, k·p interpolation between the k-points): 71 s on 16 vCPUs (Intel Xeon).", "r²SCAN+rVV10 single point with independent-particle optics (46 atoms, 36 k-points, 1 k-point for the optics, 61 empty bands): 41 s on 16 vCPUs (Intel Xeon).", "Together these used 47 vCPU-minutes."]}}